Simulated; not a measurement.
{"formula": "MgCdTe2", "space_group": "I-42d", "property": "point defect", "of": {"defect": "Cd vacancy"}, "method": {"name": "HSE06 supercell at one k-point, with the atoms held where r²SCAN+rVV10 left them after a search in PBEsol, and corrected for its size", "program": "VASP 6.6.1, with our DFT code for the band gap and the permittivities, and pydefect 0.10.1 for the correction", "known_error": "This sort of defect wasn't checked systematically, but donors' levels deeper than 0.1 eV were 0.3 eV from measured ones on average, and anion vacancies' 0.5 eV; it binds localised holes less deeply than our study in r²SCAN, by up to 2 eV in the widest gaps."}, "notes": ["Charges from +4 to −2 were calculated, in a supercell of 48 atoms whose images lie 12.1 Å apart. There, at one mean-value k-point, away from Γ, VASP relaxed 36 defect structures with PBEsol, and then, with r²SCAN+rVV10, the best at each charge that the defect held. A relaxation stops, often at its first step in the second functional, once it is predicted to gain under 4 meV more in the first or 8 meV in the second, and that gain is counted. One that runs out of steps may have up to 50 meV left. The size correction (after Kumagai and Oba) uses a static permittivity of 8.6 to 8.7 by axis.", "At a charge of 0 or above, the vacancy's holes can bond the anions around it in many ways. So further starting structures brought those anions together, or moved one towards the empty site. The most promising new structures, if any, were also relaxed in r²SCAN+rVV10, and count where it finds them clearly lower. A still lower one isn't ruled out.", "The remaining notes are on the crystal's structure and ground state.", "The gap in r²SCAN+rVV10 is typically 20 to 30% too narrow, by our tests.", "With spin–orbit coupling a gap in r²SCAN+rVV10 is usually too narrow, so it needn't be nearer the real one than the gap without."], "caution": "Some of these results are doubtful; see the notes after them.", "structure": {"cell": {"a": 6.471, "c": 12.977}, "sites": [["Mg", "4a", 0, 0, 0], ["Cd", "4b", 0, 0, 0.5], ["Te", "8d", 0.2441, 0.25, 0.125]], "relaxed_in": "r²SCAN+rVV10", "starting_structure": "a calculated one from the Materials Project"}, "values": {"host_band_gap_eV": 2.45, "stable_charges": [2, 0, -1, -2], "transition_levels": [{"charges": "+2/0", "above_valence_band_eV": 0.59, "below_conduction_band_eV": 1.86}, {"charges": "0/-1", "above_valence_band_eV": 0.78, "below_conduction_band_eV": 1.67}, {"charges": "-1/-2", "above_valence_band_eV": 0.88, "below_conduction_band_eV": 1.57}]}, "ground_state": {"method": "r²SCAN+rVV10", "program": "our DFT code", "energy_above_hull_meV_per_atom": 3, "magnetic_order": "none"}, "notes_on_the_results": {"notes": ["VASP then ran HSE06 on seven of the defect's structures and on the perfect cell, with the atoms held. Those are the states that were stable in r²SCAN or might become so, and the hybrid hasn't tested any other charge. The valence-band top is the perfect cell's highest level, moved by r²SCAN's step from its k-point to the true top, and the gap of 2.5 eV is HSE06's by our DFT code. These values leave out spin–orbit coupling, which narrows the ground state's gap by 0.26 eV.", "A hybrid can put a charge's structures and spins in another order than r²SCAN+rVV10 does, and tends to favour bonds between anions. So any other one that r²SCAN+rVV10 had relaxed was to be repeated too, if by r²SCAN+rVV10's differences of energy it would come within 0.2 eV of being stable in HSE06, within 0.5 eV at a charge that HSE06 hadn't yet run, or within 0.8 eV where it has more such bonds than r²SCAN+rVV10's choice. That added one run, at a charge of 0, but that changes none of the stable states.", "As the Fermi level rises through the gap, the defect's charge goes from +2 to 0, then −1, then −2. (+2/0) lies 0.59 eV above the valence-band top and 1.86 eV below the conduction-band bottom. It takes more than one electron at once (negative U), and there the charge +1 lies 0.31 eV higher. (0/−1) lies 0.78 eV above the valence-band top and 1.67 eV below the conduction-band bottom. (−1/−2) lies 0.88 eV above the valence-band top and 1.57 eV below the conduction-band bottom.", "Counting from the valence-band top, the study from r²SCAN+rVV10's energies, in the same gap, has (+2/−1) unsettled at 0.36 eV; (−1/−2) at 1.22 eV. That study's energy at a charge of −1 isn't plain r²SCAN's, whose self-interaction tends to spread a carrier. The trapped hole's energy is taken from its orbital, as calculated in the same structure without that carrier.", "At a charge of −2, its 4 nearest Te (at first 2.83 Å away) move about 0.25 Å inwards. At a charge of −1, with one unpaired electron and 70% of the atoms' spin on one Te, its 4 nearest Te (at first 2.83 Å away) move by up to 0.2 Å outwards and 0.3 Å inwards. At a charge of 0, one Te atom nearby moves 1.0 Å towards the site, and then has 1 Te at 2.81 Å and 2 Mg at 2.85 Å, while one other Te atom moves 0.8 Å towards the site. At a charge of +2, one Te atom nearby moves 3.5 Å, into the empty site, and then has 3 Te at 2.94 Å.", "With self-interaction taken out, the study in r²SCAN traps a hole 1.22 eV from the valence-band top, at a charge of −1. Methods can differ by half an eV or more on such a carrier, even on one structure.", "At a charge of +2 it has in effect become Te on Cd's site beside a vacancy of Te. No barrier to that change was calculated, so a plain vacancy may persist, with other levels. Only the nearest neighbours are listed, so longer bonds may be left out.", "The charge −1 is stable by only 0.05 eV, which is within this method's error, so it may not be stable at all. HSE06 often makes so wide a gap too narrow, by a few tenths of an eV or, in the widest, by over 2 eV, so levels may lie further from one edge or both than is given, and one just inside the true gap may be missed."]}, "run_times": {"this_property": ["Our DFT code, r²SCAN single point, 2 runs (8 atoms): 8 s (32 k-points) and 11 s (147 k-points) on 4 vCPUs (AMD EPYC).", "Our DFT code, r²SCAN single point with band energies, 3 runs (8 atoms): from 6 s (32 k-points, bands at 3 k-points) to 11 s (32 k-points, bands at 39 k-points) on 4 vCPUs (AMD EPYC), summing to 27 s.", "Our DFT code, HSE06 single point (8 atoms, 32 k-points): 25 s on 16 vCPUs (AMD EPYC).", "Our DFT code, r²SCAN DFPT Γ-point phonons, permittivity and Born charges with their ground state (8 atoms, 75 k-points, further k-points of its own for the field's response): 50 s on 16 vCPUs (AMD EPYC).", "pydefect, finite-size charge corrections, 49 runs: 1 to 4 s each on 4 vCPUs, summing to 2.0 min.", "Its runs, timed or not, include those on the perfect crystal, and the semilocal search for the defect's structures."]}}